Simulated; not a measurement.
{"material": "amorphous Hf₀.₇Al₀.₃O₁.₈₅ on monolayer WSe₂", "family": "amorphous insulators on monolayer channels", "design": {"channel": "WSe2", "host": "Hf", "guest": "Al", "share": 0.3, "nitrogen": 0}, "what": "one periodic stack of amorphous Hf₀.₇Al₀.₃O₁.₈₅ and monolayer WSe₂, with two interfaces", "formula": "Al14Hf32W12H8O89Se24", "method": "A stack is periodic, with one perfect trigonal prismatic sheet of 12 formula units between the two faces of a film of the insulator. The film was melted and quenched alone by the learned potential PET-MAD, with every mass set to 25 u, and four hydrogens on each face, which extra anions balance (two H₂O in an oxide). Restraints kept it within 21 Å, the anions apart, and each hydrogen on an anion near its face. That potential, with D3's dispersion, laid the sheet on the film and set the stack's height. Then r²SCAN+rVV10 relaxed its atoms for up to about eight steps at Γ, and r²SCAN at one other k-point lined up the sheet and the film's middle by the potentials at their atoms. The insulator's edges are medians over 6 cells of the glass alone, which PET-MAD quenched and r²SCAN relaxed. They are from PBE0 with 1/ε∞ of exact exchange, in one snapshot of PET-MAD's zero-point and 300 K vibrations. The sheet is cut from the 2H crystal, as r²SCAN+rVV10 relaxes that. Its edges are the free sheet's in HSE06, each moved as spin–orbit coupling moves r²SCAN's. The code is our DFT code, but for the crystal, the spin–orbit shifts and the glass's ε∞, which are VASP's.", "check_against_measurements": {"summary": "This method failed its check, against 20 barriers for holes by photoemission on MoS₂ and WS₂ of one or more layers. A change of insulator was 1.31 eV off (root mean square), where 0.5 was allowed and predicting no change gives 1.28. The values were 1.0 eV off, and the worst, one each of TiO₂ and ZnO, 2.5 eV. Three changes of channel on silica were 0.95 eV off, against 0.57. Six conduction edges by internal photoemission were from 0.4 eV too low to 1.4 eV too high. These figures are from before hydrogen was tethered to the anions in the melt. The channel's gap, which the barrier for electrons subtracts, is unchecked, as are the density, the permittivity and the bonds.", "properties": {}}, "caveats": ["The barriers rest on the dipoles of the film's faces, which the potential and the assumed amount of hydrogen set, and the standard errors leave that out. The potential feels no long-range field, and nothing keeps a film unpolarised. So a stack's barriers are for the film's middle, between faces whose own can differ by 2 eV. An insulator that is grown on a sheet may meet it quite differently, and its screening of the sheet's gap isn't included.", "A stack has a gap if r²SCAN gives it over 0.3 eV at its one k-point. The others are averaged in, and the mean is unsound if they are the majority.", "By our own rule, a cell is partly crystallised if its cations' strongest Bragg peak is over half a perfect crystal's. Glassy ones have 0.15 to 0.4 of it, and some lie between.", "The hybrid's gaps of these glasses can miss those of real films by about 2 eV either way. Silica's is 9.9 eV against a measured 8.9 (Afanas'ev and Stesmans, 2000).", "The quick quench leaves defects in some films, such as molecules of water, or silicon with under four anions."], "this_stack": {"electron_barrier_ev": 1.968, "hole_barrier_ev": 2.646, "r2scan_gap_at_one_k_point_ev": 2.309}, "mean_of_all_stacks": {"electron_barrier_ev": 1.638, "hole_barrier_ev": 2.976, "percent_with_a_gap": 100.0}, "partly_crystallised": false, "strongest_bragg_peak_of_the_cations": 0.266, "closest_pair_across_without_hydrogen": {"atoms": "Se–O", "angstrom": 3.21}, "hydrogens_on_no_anion": 0, "oxygens_with_two_or_more_hydrogens": 0, "quench_ps": 13.8, "structure_from_learned_potential": {"lattice_angstrom": [[11.424, 0.0, 0.0], [-5.712, 9.894, 0.0], [0.0, 0.0, 26.266]], "sites_fractional": [["W", 0.1657, 0.6599, 0.0667], ["Se", 0.8302, 0.3264, 0.0029], ["Se", 0.8304, 0.3247, 0.1298], ["W", 0.331, 0.9929, 0.0666], ["Se", 0.9976, 0.6595, 0.0054], ["Se", 0.9981, 0.6588, 0.1302], ["W", 0.1642, 0.1594, 0.0664], ["Se", 0.8313, 0.8253, 0.0035], ["Se", 0.8299, 0.826, 0.1303], ["W", 0.3317, 0.4923, 0.0658], ["Se", 0.9976, 0.1584, 0.0027], ["Se", 0.9974, 0.1594, 0.1297], ["W", 0.4968, 0.8251, 0.0662], ["Se", 0.1644, 0.493, 0.0029], ["Se", 0.1628, 0.4899, 0.128], ["W", 0.4972, 0.3264, 0.0664], ["Se", 0.1636, 0.9917, 0.0035], ["Se", 0.165, 0.9938, 0.1303], ["W", 0.6636, 0.6591, 0.0668], ["Se", 0.3308, 0.3253, 0.0027], ["Se", 0.3307, 0.3266, 0.1298], ["W", 0.8316, 0.9925, 0.0663], ["Se", 0.4982, 0.6595, 0.0028], ["Se", 0.4962, 0.6588, 0.1298], ["W", 0.6641, 0.1599, 0.0661], ["Se", 0.3308, 0.826, 0.0031], ["Se", 0.3314, 0.8262, 0.1298], ["W", 0.8295, 0.4913, 0.0671], ["Se", 0.4972, 0.1593, 0.003], ["Se", 0.4978, 0.1602, 0.1295], ["W", 0.9975, 0.827, 0.0675], ["Se", 0.6645, 0.493, 0.0033], ["Se", 0.6632, 0.4924, 0.1302], ["W", 0.996, 0.3242, 0.0657], ["Se", 0.6643, 0.9924, 0.0031], ["Se", 0.6641, 0.9923, 0.1288], ["O", 0.5239, 0.5394, 0.4528], ["O", 0.9611, 0.719, 0.4911], ["Al", 0.0122, 0.38, 0.4826], ["Al", 0.2666, 0.3745, 0.7175], ["O", 0.0374, 0.4824, 0.8214], ["Hf", 0.1541, 0.1831, 0.405], ["O", 0.1921, 0.9815, 0.5441], ["O", 0.3208, 0.3873, 0.5398], ["O", 0.8323, 0.9795, 0.6044], ["O", 0.7297, 0.832, 0.6891], ["Hf", 0.6802, 0.0232, 0.5934], ["Al", 0.0047, 0.7637, 0.6303], ["Hf", 0.2371, 0.609, 0.6816], ["O", 0.2241, 0.3683, 0.4234], ["Al", 0.8982, 0.5825, 0.3041], ["Hf", 0.7802, 0.015, 0.7267], ["O", 0.4915, 0.2059, 0.7899], ["O", 0.4219, 0.2484, 0.603], ["O", 0.3897, 0.7038, 0.8316], ["O", 0.1262, 0.1857, 0.5911], ["O", 0.9797, 0.2212, 0.5022], ["O", 0.9902, 0.516, 0.2734], ["O", 0.3994, 0.618, 0.3801], ["O", 0.633, 0.3979, 0.7232], ["O", 0.3047, 0.1889, 0.3665], ["Al", 0.6102, 0.5729, 0.3046], ["O", 0.3411, 0.8053, 0.5347], ["Hf", 0.4212, 0.9349, 0.4634], ["O", 0.9457, 0.1079, 0.4013], ["O", 0.2108, 0.6605, 0.3311], ["O", 0.6249, 0.6771, 0.778], ["O", 0.7139, 0.3707, 0.6401], ["Hf", 0.1637, 0.3879, 0.5845], ["Hf", 0.512, 0.9956, 0.3082], ["Hf", 0.9475, 0.5915, 0.8241], ["O", 0.6873, 0.4352, 0.5375], ["O", 0.4536, 0.6362, 0.5223], ["Hf", 0.0498, 0.4633, 0.3469], ["Hf", 0.4922, 0.2614, 0.3855], ["O", 0.8922, 0.9643, 0.3143], ["O", 0.1899, 0.0637, 0.753], ["O", 0.5833, 0.9225, 0.7579], ["O", 0.686, 0.0606, 0.6727], ["Hf", 0.8432, 0.4132, 0.579], ["O", 0.2344, 0.8765, 0.4441], ["O", 0.3722, 0.0441, 0.7037], ["O", 0.8968, 0.2533, 0.331], ["O", 0.6607, 0.7112, 0.352], ["O", 0.9069, 0.934, 0.7637], ["O", 0.9281, 0.9331, 0.4979], ["O", 0.9741, 0.1082, 0.6901], ["O", 0.0736, 0.6334, 0.4073], ["Hf", 0.8897, 0.8143, 0.3512], ["Al", 0.4035, 0.7116, 0.5691], ["O", 0.2089, 0.4065, 0.6602], ["Al", 0.0019, 0.0515, 0.6308], ["O", 0.8749, 0.1594, 0.7767], ["Hf", 0.339, 0.5457, 0.4544], ["Hf", 0.3182, 0.9299, 0.5797], ["O", 0.7127, 0.2032, 0.5601], ["O", 0.1781, 0.4964, 0.5013], ["Al", 0.8631, 0.0856, 0.3408], ["Hf", 0.613, 0.2445, 0.4994], ["O", 0.7445, 0.4104, 0.8386], ["Al", 0.6577, 0.3291, 0.7793], ["O", 0.2542, 0.6212, 0.2352], ["O", 0.7231, 0.6101, 0.6744], ["O", 0.6927, 0.3635, 0.4305], ["O", 0.1351, 0.2762, 0.7603], ["Hf", 0.1636, 0.8875, 0.7149], ["O", 0.4588, 0.2927, 0.498], ["Hf", 0.7937, 0.7372, 0.74], ["O", 0.5662, 0.8038, 0.5978], ["O", 0.974, 0.7293, 0.6985], ["Hf", 0.8415, 0.0537, 0.4715], ["O", 0.4609, 0.0603, 0.5254], ["O", 0.9582, 0.3792, 0.4183], ["O", 0.4938, 0.8097, 0.3047], ["Hf", 0.5536, 0.8118, 0.3804], ["O", 0.8543, 0.4639, 0.3544], ["O", 0.4667, 0.7817, 0.4537], ["Hf", 0.5338, 0.4854, 0.5303], ["O", 0.4892, 0.1263, 0.4352], ["O", 0.8798, 0.768, 0.5907], ["O", 0.1903, 0.1304, 0.4711], ["O", 0.4795, 0.9683, 0.6206], ["O", 0.7061, 0.8525, 0.4342], ["O", 0.8333, 0.5949, 0.7688], ["O", 0.7787, 0.6281, 0.2891], ["O", 0.5849, 0.1957, 0.3392], ["O", 0.27, 0.7889, 0.721], ["Hf", 0.894, 0.5454, 0.4386], ["O", 0.5668, 0.0555, 0.2394], ["Hf", 0.8447, 0.5068, 0.6962], ["O", 0.1827, 0.8134, 0.6323], ["O", 0.9394, 0.5819, 0.6218], ["Al", 0.6067, 0.7833, 0.4932], ["Hf", 0.5505, 0.3935, 0.6546], ["O", 0.8145, 0.3528, 0.7515], ["Hf", 0.3413, 0.5953, 0.2975], ["O", 0.3788, 0.3129, 0.7077], ["Hf", 0.2862, 0.1953, 0.547], ["O", 0.809, 0.6552, 0.409], ["O", 0.0685, 0.9478, 0.6526], ["O", 0.1808, 0.4187, 0.32], ["Al", 0.8614, 0.7701, 0.5249], ["O", 0.0392, 0.5016, 0.7078], ["O", 0.4746, 0.5482, 0.2704], ["O", 0.7281, 0.1463, 0.4502], ["O", 0.2654, 0.6006, 0.6051], ["O", 0.6887, 0.6999, 0.5257], ["Al", 0.052, 0.0969, 0.7485], ["O", 0.309, 0.949, 0.3064], ["Hf", 0.7001, 0.7428, 0.6211], ["Hf", 0.994, 0.3565, 0.7646], ["O", 0.9458, 0.6752, 0.8872], ["Hf", 0.474, 0.9376, 0.6973], ["O", 0.0512, 0.9317, 0.3971], ["O", 0.6738, 0.9511, 0.5189], ["O", 0.0189, 0.7533, 0.3244], ["O", 0.985, 0.3638, 0.5913], ["O", 0.6864, 0.028, 0.3531], ["O", 0.3073, 0.5363, 0.7419], ["Hf", 0.7593, 0.2469, 0.3841], ["O", 0.9071, 0.4472, 0.5031], ["Al", 0.3722, 0.1726, 0.7435], ["O", 0.5675, 0.4545, 0.3571], ["Al", 0.6355, 0.5886, 0.4019], ["O", 0.4431, 0.7447, 0.6889], ["Hf", 0.0954, 0.923, 0.4721], ["O", 0.5498, 0.5388, 0.6064], ["O", 0.0903, 0.7883, 0.7916], ["Hf", 0.4771, 0.7122, 0.7672], ["Hf", 0.1981, 0.8032, 0.3666], ["O", 0.4183, 0.8982, 0.3818], ["H", 0.2663, 0.9618, 0.2771], ["H", 0.0733, 0.5638, 0.253], ["H", 0.5898, 0.0304, 0.2076], ["H", 0.2634, 0.5861, 0.2031], ["H", 0.1382, 0.8527, 0.8183], ["H", 0.9641, 0.6779, 0.9231], ["H", 0.6933, 0.4038, 0.8685], ["H", 0.2964, 0.6413, 0.8392]]}, "structure_after_r2scan": {"lattice_angstrom": [[11.424, 0.0, 0.0], [-5.712, 9.894, 0.0], [0.0, 0.0, 26.266]], "sites_fractional": [["W", 0.1365, 0.6186, 0.0684], ["Se", 0.8009, 0.2845, 0.0042], ["Se", 0.801, 0.2833, 0.1319], ["W", 0.3016, 0.951, 0.0677], ["Se", 0.9684, 0.6171, 0.0062], ["Se", 0.9685, 0.6176, 0.132], ["W", 0.1351, 0.1183, 0.0679], ["Se", 0.8018, 0.7839, 0.0044], ["Se", 0.8011, 0.7844, 0.1321], ["W", 0.3019, 0.4507, 0.0677], ["Se", 0.9681, 0.1173, 0.0041], ["Se", 0.9681, 0.1176, 0.1315], ["W", 0.4671, 0.7837, 0.0677], ["Se", 0.1348, 0.4511, 0.0044], ["Se", 0.1335, 0.449, 0.1308], ["W", 0.4679, 0.2845, 0.0679], ["Se", 0.1342, 0.9507, 0.0045], ["Se", 0.1357, 0.9519, 0.1316], ["W", 0.635, 0.6181, 0.0682], ["Se", 0.3016, 0.2844, 0.0041], ["Se", 0.3016, 0.2847, 0.1316], ["W", 0.8022, 0.9506, 0.0679], ["Se", 0.4685, 0.6177, 0.0042], ["Se", 0.4678, 0.6177, 0.1316], ["W", 0.6347, 0.1181, 0.0678], ["Se", 0.3013, 0.7842, 0.004], ["Se", 0.3023, 0.7859, 0.1318], ["W", 0.8006, 0.4498, 0.0686], ["Se", 0.4681, 0.1179, 0.0041], ["Se", 0.4676, 0.1179, 0.1313], ["W", 0.9677, 0.7848, 0.0686], ["Se", 0.6354, 0.4514, 0.0046], ["Se", 0.6341, 0.4508, 0.1319], ["W", 0.9668, 0.2832, 0.0676], ["Se", 0.6349, 0.9508, 0.0044], ["Se", 0.6347, 0.9502, 0.1308], ["O", 0.5366, 0.5553, 0.4544], ["O", 0.9679, 0.7294, 0.4905], ["Al", 0.0186, 0.3886, 0.4818], ["Al", 0.2763, 0.3908, 0.714], ["O", 0.0426, 0.4942, 0.821], ["Hf", 0.1581, 0.1952, 0.4022], ["O", 0.2017, 0.9953, 0.5421], ["O", 0.3269, 0.3994, 0.5313], ["O", 0.8435, 0.992, 0.6035], ["O", 0.7372, 0.8415, 0.688], ["Hf", 0.6889, 0.0338, 0.5934], ["Al", 0.0153, 0.773, 0.6301], ["Hf", 0.2448, 0.6261, 0.6796], ["O", 0.2255, 0.3767, 0.4242], ["Al", 0.9048, 0.5896, 0.3035], ["Hf", 0.7876, 0.0228, 0.7238], ["O", 0.4964, 0.2224, 0.7898], ["O", 0.4425, 0.2844, 0.5937], ["O", 0.4003, 0.7143, 0.8301], ["O", 0.1403, 0.1989, 0.5888], ["O", 0.9891, 0.2314, 0.5024], ["O", 0.995, 0.5209, 0.2731], ["O", 0.4056, 0.6233, 0.3813], ["O", 0.6438, 0.4086, 0.7223], ["O", 0.3132, 0.2, 0.3682], ["Al", 0.6158, 0.5778, 0.3056], ["O", 0.3513, 0.8178, 0.5348], ["Hf", 0.4259, 0.9408, 0.4634], ["O", 0.9485, 0.1164, 0.4011], ["O", 0.2158, 0.6664, 0.3305], ["O", 0.6314, 0.6885, 0.7759], ["O", 0.7215, 0.3813, 0.639], ["Hf", 0.1721, 0.4003, 0.5814], ["Hf", 0.5165, 0.0077, 0.3104], ["Hf", 0.9543, 0.604, 0.8248], ["O", 0.6952, 0.4438, 0.5363], ["O", 0.4628, 0.6487, 0.5237], ["Hf", 0.0557, 0.4694, 0.3464], ["Hf", 0.4971, 0.2738, 0.392], ["O", 0.8947, 0.9714, 0.3145], ["O", 0.1938, 0.083, 0.7532], ["O", 0.5934, 0.9375, 0.7564], ["O", 0.6958, 0.0745, 0.6716], ["Hf", 0.8523, 0.4237, 0.5784], ["O", 0.2401, 0.8862, 0.4439], ["O", 0.3765, 0.0602, 0.704], ["O", 0.9001, 0.2605, 0.3308], ["O", 0.6663, 0.7189, 0.3518], ["O", 0.9158, 0.9401, 0.7614], ["O", 0.9352, 0.9433, 0.4981], ["O", 0.9839, 0.1196, 0.6882], ["O", 0.0817, 0.6425, 0.4077], ["Hf", 0.8945, 0.8202, 0.3495], ["Al", 0.4138, 0.7253, 0.5695], ["O", 0.216, 0.4198, 0.6573], ["Al", 0.0153, 0.0648, 0.6293], ["O", 0.9031, 0.1623, 0.7751], ["Hf", 0.3458, 0.5515, 0.4569], ["Hf", 0.325, 0.9409, 0.5788], ["O", 0.7223, 0.2136, 0.5605], ["O", 0.1828, 0.507, 0.5024], ["Al", 0.8646, 0.0922, 0.3408], ["Hf", 0.6247, 0.2506, 0.4987], ["O", 0.752, 0.4228, 0.8384], ["Al", 0.6643, 0.3409, 0.7792], ["O", 0.2577, 0.6172, 0.2347], ["O", 0.7309, 0.619, 0.6729], ["O", 0.7033, 0.3745, 0.431], ["O", 0.149, 0.2993, 0.7584], ["Hf", 0.1675, 0.905, 0.7163], ["O", 0.4688, 0.3032, 0.4888], ["Hf", 0.8015, 0.7461, 0.7391], ["O", 0.5752, 0.8179, 0.5987], ["O", 0.982, 0.7402, 0.6982], ["Hf", 0.8492, 0.0637, 0.4718], ["O", 0.4671, 0.0722, 0.5251], ["O", 0.965, 0.3887, 0.418], ["O", 0.4972, 0.8182, 0.3057], ["Hf", 0.5579, 0.8178, 0.3804], ["O", 0.8619, 0.4735, 0.3546], ["O", 0.4738, 0.7897, 0.454], ["Hf", 0.542, 0.4912, 0.5307], ["O", 0.5034, 0.1305, 0.4349], ["O", 0.8905, 0.7777, 0.5908], ["O", 0.1934, 0.1405, 0.4684], ["O", 0.4866, 0.9838, 0.6206], ["O", 0.7133, 0.8606, 0.434], ["O", 0.8412, 0.6018, 0.7679], ["O", 0.7847, 0.6356, 0.2898], ["O", 0.5866, 0.2057, 0.3422], ["O", 0.2753, 0.8054, 0.7204], ["Hf", 0.9017, 0.5552, 0.4384], ["O", 0.5816, 0.0651, 0.2423], ["Hf", 0.8534, 0.515, 0.6958], ["O", 0.1912, 0.8185, 0.6303], ["O", 0.9481, 0.5907, 0.6223], ["Al", 0.6145, 0.7915, 0.4928], ["Hf", 0.5625, 0.4105, 0.6535], ["O", 0.8172, 0.3511, 0.7516], ["Hf", 0.3475, 0.6016, 0.2986], ["O", 0.3888, 0.3285, 0.7049], ["Hf", 0.2935, 0.2075, 0.541], ["O", 0.8181, 0.6663, 0.4085], ["O", 0.0811, 0.9594, 0.6512], ["O", 0.1875, 0.4232, 0.3213], ["Al", 0.8704, 0.7811, 0.5251], ["O", 0.0463, 0.5114, 0.7084], ["O", 0.48, 0.554, 0.2719], ["O", 0.7402, 0.1631, 0.4526], ["O", 0.2741, 0.6137, 0.6039], ["O", 0.6977, 0.7115, 0.5275], ["Al", 0.0515, 0.1171, 0.7511], ["O", 0.313, 0.9567, 0.3066], ["Hf", 0.7095, 0.7541, 0.6192], ["Hf", 0.0014, 0.3683, 0.7643], ["O", 0.9533, 0.6902, 0.8873], ["Hf", 0.4809, 0.9552, 0.6971], ["O", 0.0558, 0.9398, 0.3959], ["O", 0.6802, 0.9603, 0.5185], ["O", 0.0255, 0.7598, 0.3239], ["O", 0.9936, 0.3735, 0.5909], ["O", 0.6895, 0.0368, 0.3553], ["O", 0.3209, 0.5542, 0.7378], ["Hf", 0.7635, 0.256, 0.3842], ["O", 0.9151, 0.4568, 0.503], ["Al", 0.3763, 0.1889, 0.7434], ["O", 0.575, 0.4635, 0.3593], ["Al", 0.6445, 0.6008, 0.4027], ["O", 0.4493, 0.7643, 0.6874], ["Hf", 0.1011, 0.9332, 0.4702], ["O", 0.5565, 0.5538, 0.606], ["O", 0.0941, 0.8038, 0.7925], ["Hf", 0.4864, 0.7274, 0.7652], ["Hf", 0.204, 0.8097, 0.3664], ["O", 0.4209, 0.9018, 0.3824], ["H", 0.2695, 0.9727, 0.2783], ["H", 0.0766, 0.5659, 0.2518], ["H", 0.6024, 0.0314, 0.2121], ["H", 0.2678, 0.5754, 0.2045], ["H", 0.1268, 0.8704, 0.8193], ["H", 0.9655, 0.6878, 0.9235], ["H", 0.7028, 0.4043, 0.8698], ["H", 0.3064, 0.6621, 0.8391]]}, "definitions": "The barrier for holes is the channel's valence edge less the insulator's, and that for electrons is the insulator's conduction edge less the channel's. By our own rule, the glass's valence edge passes over one filled level for every 20 anions, which in oxides usually puts it 0.2 to 0.7 eV under the highest, and with nitrogen can put it further. Its conduction edge passes over up to as many empty levels that are spread over fewer than ten atoms.", "run_times": ["r²SCAN and HSE06 on the channel in our DFT code, 2 runs (3 to 12 atoms): 24 to 45 s each on 16 vCPUs (AMD EPYC, Intel Xeon).", "melt, quench and vibrations of the glass with PET-MAD, 6 runs (114 atoms): 2,317 to 2,909 s each on 4 vCPUs (AMD EPYC).", "r²SCAN relaxation of the glass in our DFT code, 6 runs (114 atoms): 196 to 564 s each on 16 vCPUs (AMD EPYC, Intel Xeon).", "levels of the glass in our DFT code, once with HSE06 and twice with dielectric-dependent PBE0, 6 runs (114 atoms): 466 to 752 s each on 16 vCPUs (AMD EPYC).", "melt and quench of the film with PET-MAD, 16 runs (143 atoms): 2,256 to 2,747 s each on 4 vCPUs (AMD EPYC).", "relaxation of the sheet on the film with PET-MAD and D3, 16 runs (179 atoms): 626 to 831 s each on 4 vCPUs (AMD EPYC).", "r²SCAN+rVV10 relaxation of the stack in our DFT code, 16 runs (179 atoms): 113 to 204 s each on 16 vCPUs (AMD EPYC, Intel Xeon)."]}